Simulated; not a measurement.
{"formula": "CaAs2O6", "space_group": "P-31m", "property": "band gap under pressure", "method": {"name": "r²SCAN, from cells of slightly less and more volume with the shape and atoms relaxed, at 0 K", "program": "dft", "known_error": "In our tests of r²SCAN on nine mostly stiff crystals without moments, the gap's dE/d ln V was on average 1.0 eV from the measured one and its dE/dP 7 meV per GPa, though a soft crystal's error per GPa can be many times that."}, "notes": ["The remaining notes are on the crystal's structure and ground state.", "The gap in r²SCAN is typically 20 to 30% too narrow, by our tests."], "values": {"gap_slope_with_pressure_meV_per_GPa": 56.7, "gap_slope_with_log_volume_eV": -6.91, "least_direct_gap_slope_with_log_volume_eV": -7.36, "hydrostatic_bulk_modulus_GPa": 122}, "structure": {"cell": {"a": 4.841, "c": 5.097}, "sites": [["Ca", "1a", 0, 0, 0], ["As", "2d", "1/3", "2/3", 0.5], ["O", "6k", 0.3769, 0, 0.2981]], "relaxed_in": "r²SCAN", "starting_structure": "a calculated one from the Materials Project"}, "ground_state": {"method": "r²SCAN", "program": "dft", "energy_above_hull_meV_per_atom": 0, "band_gap_eV": 4.49, "magnetic_order": "none"}, "notes_on_the_results": {"notes": ["With 2% less and more volume (steps of 0.02 in ln V), and the shape and atoms relaxed, the pressure changes by +2.54 and −2.33 GPa, which is a bulk modulus of 122 GPa. Each 1% of volume changes a by 0.19% and c by 0.62%.", "The r²SCAN gap changes by +139 meV when squeezed and by −137 meV when stretched, so dE/d ln V is −6.91 eV and dE/dP is 56.7 meV per GPa.", "The least direct gap changes by +147 meV when squeezed and by −147 meV when stretched, so its dE/d ln V is −7.36 eV and its dE/dP is 60.5 meV per GPa."]}, "run_times": {"this_property": ["r²SCAN relaxation in a fixed cell, 5 runs (9 atoms, 8×8×8 k-mesh): from 6 s (1 step) to 15 s (3 steps) on 16 vCPUs, summing to 48 s.", "r²SCAN single point with band energies, 3 runs (9 atoms, bands at 37 k-points): from 4 s to 7 s (both of those: 5×5×5 k-mesh) on 4 vCPUs, summing to 15 s.", "Together these used 14 vCPU-minutes."]}}